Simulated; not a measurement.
{"formula": "Cu2HfTe2Se", "space_group": "C2/m", "property": "band gap", "method": {"name": "HSE06, without phonons or spin–orbit coupling, but for the values that name the coupling", "program": "dft", "known_error": "In our tests on nine compounds of Cu with an early transition metal, HSE06 was usually too wide, by 0.3 eV on average, and in two such oxides of Ag it was within 0.25."}, "notes": ["HSE06's band edges were sought on its k-mesh, at points where the ground state's bands lie at or near their edges, and where its own levels pointed to a narrower gap. So a place that symmetry doesn't fix is usually taken from those bands, and is only rough.", "The change that spin–orbit coupling makes to the gap is from HSE06 made self-consistent with it.", "Coordinates of k are in the reciprocal axes of the conventional cell.", "The remaining notes are on the crystal's structure and ground state.", "The ground state's two gaps alone don't show whether spin–orbit coupling has inverted the bands."], "structure": {"cell": {"a": 19.804, "b": 3.991, "c": 7.117, "beta": 97.13}, "sites": [["Cu", "4i", 0.0476, 0, 0.1499], ["Cu", "4i", 0.2877, 0, 0.5531], ["Hf", "4i", 0.3452, 0, 0.941], ["Te", "4i", 0.086, 0, 0.8214], ["Te", "4i", 0.4169, 0, 0.6324], ["Se", "4i", 0.2466, 0, 0.2162]], "relaxed_in": "r²SCAN", "starting_structure": "a calculated one from the Open Quantum Materials Database"}, "values": {"band_gap_eV": 0.55, "gap_type": "indirect", "valence_top_at": "Γ", "conduction_bottom_at": "zone-boundary point k = (0, 0, 0.5)", "least_direct_gap_eV": 0.74, "least_direct_gap_at": "near k = (0.11, 0, 0.27)", "band_gap_with_spin_orbit_eV": 0.45, "least_direct_gap_with_spin_orbit_eV": 0.66}, "ground_state": {"method": "r²SCAN", "program": "dft", "energy_above_hull_meV_per_atom": 66, "band_gap_eV": 0.19, "band_gap_with_spin_orbit_eV": 0.12, "magnetic_order": "none"}, "run_times": {"this_property": ["HSE06 single point with band energies, 8 runs (12 atoms): from 16 s (25 k-points, bands at 11 k-points) to 88 s (64 k-points, bands at 4 k-points) on 16 vCPUs, summing to 7.2 min.", "HSE06 single point, 3 runs (12 atoms): from 14 s (36 k-points) to 59 s (64 k-points) on 16 vCPUs, summing to 97 s.", "HSE06+SOC single point with band energies, 3 runs (12 atoms, 36 k-points): from 3.9 min (bands at 10 k-points) to 7.7 min (bands at 11 k-points) on 32 vCPUs (Intel Xeon), summing to 18 min.", "Together these used 12 vCPU-hours."]}}